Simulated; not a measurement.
{"series": "A molecule breaks one of a surface atom's bonds (the etchant: HF; the surface: α-cristobalite SiO₂(101) with 4.9 single silanols per nm²; the site: 1; the bond: to OH; the atom's end groups: (OH); the atom's bonds to the solid: 3; the reacting element: Hf)", "what_changes": "the proton's relay", "about": "These values are gathered from the members' own records, and the series may have further members that aren't given here. A pair of members is compared in the methods that have both. The methods disagree on it if two put it in opposite orders, each by more than any stated margin, and it's otherwise too close to tell if one is within that margin. Signs are counted likewise. A percentage is null where the mean size is within the margin. Agreement between methods doesn't show that they're right.", "quantities": [{"quantity": "the adsorption energy, in eV", "methods_and_checks": ["Plane-wave PAW DFT on slabs in VASP 6.6.1, with no zero-point terms. A learned potential proposed the structures, r²SCAN+rVV10 converged them, and any other method is a single point on those. Where 17 saddles from the same search were set against experiments, mostly for small molecules on silicon and metals, r²SCAN+rVV10's energy from the gas was off by 0.38 eV on average (70% of their mean size), and too low in 16. Against seven measured activation energies of eliminations from silanes, halodisilanes and germanes in the gas, r²SCAN+rVV10 with zero-point terms was off by 0.18 eV on average (8%), and missed our mark on the changes between like reactions (0.28 eV off, or about 100% of their mean size). On those molecules ωB97M-V (7%) and CCSD(T) (5%) met our marks. The highest step of one atom's removal didn't predict the measured activation energies of eight whole etches of Si and SiO₂, and missed our mark. Three of those, all by halogens or their atoms, had a stage for which no path to a stable product was found, and the other five were off by 0.8 eV on average (about 80%). These checks, and any counts of repeated searches, are from calculations in our DFT code, another code. The quickest 26 of 28 steps that were searched afresh in both codes had the same sort of outcome, though in one a search found only a part of the path. Their r²SCAN+rVV10 barriers and other energies differed by a mean 0.018 eV (under 2%), and by at most 0.05 eV but for two reaction energies (0.13 and 0.28 eV), whose searches probably found different products. The other 2 weren't compared. RPBE has no dispersion term, so can put a state that dispersion binds, as it does a large adsorbed molecule, far too high. The methods' agreement is therefore also counted without it. A value “on a cluster” is a hybrid's on the slab, corrected to the named method on a cluster that is cut from it, and so isn't independent of that hybrid's."], "members": [{"member": "H₂O", "note": "Its own record lists a doubt.", "r²SCAN+rVV10": -1.75, "HSE06-D3(BJ)": -1.59, "rev-vdW-DF2": -1.57, "RPBE": -0.97, "ωB97M-V on a cluster": -1.68}, {"member": "none", "note": "Its own record lists a doubt. Its path starts with one bond already parted, for which no saddle was located.", "r²SCAN+rVV10": -0.78, "HSE06-D3(BJ)": -0.64, "rev-vdW-DF2": -0.66, "RPBE": -0.31, "ωB97M-V on a cluster": -0.74}], "agreement": {"margin": 0.03, "all methods but RPBE and ωB97M-V on a cluster": {"on_each_member's_sign": {"agree": 2, "disagree": 0}, "on_each_pair's_order": {"agree": 1, "disagree": 0}}, "all methods": {"on_each_member's_sign": {"agree": 2, "disagree": 0}, "on_each_pair's_order": {"agree": 1, "disagree": 0}}, "HSE06-D3(BJ) against r²SCAN+rVV10": {"on_each_member's_sign": {"agree": 2, "disagree": 0}, "on_each_pair's_order": {"agree": 1, "disagree": 0}, "mean_difference": 0.15, "mean_absolute_difference_as_percent_of_the_mean_size": 11.9, "mean_absolute_difference_in_changes_between_members_as_percent_of_their_mean_size": 2.1}, "rev-vdW-DF2 against r²SCAN+rVV10": {"on_each_member's_sign": {"agree": 2, "disagree": 0}, "on_each_pair's_order": {"agree": 1, "disagree": 0}, "mean_difference": 0.15, "mean_absolute_difference_as_percent_of_the_mean_size": 11.9, "mean_absolute_difference_in_changes_between_members_as_percent_of_their_mean_size": 6.2}, "RPBE against r²SCAN+rVV10": {"on_each_member's_sign": {"agree": 2, "disagree": 0}, "on_each_pair's_order": {"agree": 1, "disagree": 0}, "mean_difference": 0.625, "mean_absolute_difference_as_percent_of_the_mean_size": 49.4, "mean_absolute_difference_in_changes_between_members_as_percent_of_their_mean_size": 32.0}, "ωB97M-V on a cluster against r²SCAN+rVV10": {"on_each_member's_sign": {"agree": 2, "disagree": 0}, "on_each_pair's_order": {"agree": 1, "disagree": 0}, "mean_difference": 0.055, "mean_absolute_difference_as_percent_of_the_mean_size": 4.3, "mean_absolute_difference_in_changes_between_members_as_percent_of_their_mean_size": 3.1}}}, {"quantity": "the reaction energy, in eV", "methods_and_checks": ["Plane-wave PAW DFT on slabs in VASP 6.6.1, with no zero-point terms. A learned potential proposed the structures, r²SCAN+rVV10 converged them, and any other method is a single point on those. Where 17 saddles from the same search were set against experiments, mostly for small molecules on silicon and metals, r²SCAN+rVV10's energy from the gas was off by 0.38 eV on average (70% of their mean size), and too low in 16. Against seven measured activation energies of eliminations from silanes, halodisilanes and germanes in the gas, r²SCAN+rVV10 with zero-point terms was off by 0.18 eV on average (8%), and missed our mark on the changes between like reactions (0.28 eV off, or about 100% of their mean size). On those molecules ωB97M-V (7%) and CCSD(T) (5%) met our marks. The highest step of one atom's removal didn't predict the measured activation energies of eight whole etches of Si and SiO₂, and missed our mark. Three of those, all by halogens or their atoms, had a stage for which no path to a stable product was found, and the other five were off by 0.8 eV on average (about 80%). These checks, and any counts of repeated searches, are from calculations in our DFT code, another code. The quickest 26 of 28 steps that were searched afresh in both codes had the same sort of outcome, though in one a search found only a part of the path. Their r²SCAN+rVV10 barriers and other energies differed by a mean 0.018 eV (under 2%), and by at most 0.05 eV but for two reaction energies (0.13 and 0.28 eV), whose searches probably found different products. The other 2 weren't compared. RPBE has no dispersion term, so can put a state that dispersion binds, as it does a large adsorbed molecule, far too high. The methods' agreement is therefore also counted without it. A value “on a cluster” is a hybrid's on the slab, corrected to the named method on a cluster that is cut from it, and so isn't independent of that hybrid's. A relay comes back unchanged, so it can't change this energy. Any differences here only show which forms of the surface and the product each case's search found."], "members": [{"member": "H₂O", "note": "Its own record lists a doubt.", "r²SCAN+rVV10": -0.48, "HSE06-D3(BJ)": -0.48, "rev-vdW-DF2": -0.47, "RPBE": -0.66, "ωB97M-V on a cluster": -0.49}, {"member": "none", "note": "Its own record lists a doubt.", "r²SCAN+rVV10": -0.48, "HSE06-D3(BJ)": -0.48, "rev-vdW-DF2": -0.47, "RPBE": -0.66, "ωB97M-V on a cluster": -0.49}], "agreement": {"margin": 0.03, "all methods but RPBE and ωB97M-V on a cluster": {"on_each_member's_sign": {"agree": 2, "disagree": 0}, "on_each_pair's_order": {"agree": 0, "disagree": 0, "too_close_to_tell": 1}}, "all methods": {"on_each_member's_sign": {"agree": 2, "disagree": 0}, "on_each_pair's_order": {"agree": 0, "disagree": 0, "too_close_to_tell": 1}}, "HSE06-D3(BJ) against r²SCAN+rVV10": {"on_each_member's_sign": {"agree": 2, "disagree": 0}, "on_each_pair's_order": {"agree": 0, "disagree": 0, "too_close_to_tell": 1}, "mean_difference": 0.0, "mean_absolute_difference_as_percent_of_the_mean_size": 0.0, "mean_absolute_difference_in_changes_between_members_as_percent_of_their_mean_size": null}, "rev-vdW-DF2 against r²SCAN+rVV10": {"on_each_member's_sign": {"agree": 2, "disagree": 0}, "on_each_pair's_order": {"agree": 0, "disagree": 0, "too_close_to_tell": 1}, "mean_difference": 0.01, "mean_absolute_difference_as_percent_of_the_mean_size": 2.1, "mean_absolute_difference_in_changes_between_members_as_percent_of_their_mean_size": null}, "RPBE against r²SCAN+rVV10": {"on_each_member's_sign": {"agree": 2, "disagree": 0}, "on_each_pair's_order": {"agree": 0, "disagree": 0, "too_close_to_tell": 1}, "mean_difference": -0.18, "mean_absolute_difference_as_percent_of_the_mean_size": 37.5, "mean_absolute_difference_in_changes_between_members_as_percent_of_their_mean_size": null}, "ωB97M-V on a cluster against r²SCAN+rVV10": {"on_each_member's_sign": {"agree": 2, "disagree": 0}, "on_each_pair's_order": {"agree": 0, "disagree": 0, "too_close_to_tell": 1}, "mean_difference": -0.01, "mean_absolute_difference_as_percent_of_the_mean_size": 2.1, "mean_absolute_difference_in_changes_between_members_as_percent_of_their_mean_size": null}}}]}